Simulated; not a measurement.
{"formula": "LaAu4Ge", "space_group": "Cmcm", "property": "relaxed structure and formation energy", "method": {"name": "r²SCAN", "program": "dft", "known_error": "On alloys and other crystals with few anions or none in our tests, it missed measured formation enthalpies by 0.05 eV per atom and volumes by 1.5% on average. Its competing phases and elements may have used any of our builds. Put on one zero, their energies agreed within 0.13 meV per atom in nine of ten, but about one magnetic run in fifty ended in another state."}, "notes": ["A learned potential took the relaxation's first steps, and DFT finished it. No distortion of lower symmetry was looked for, except any that an order of spins or orbitals brings, so the crystal may be unstable against one.", "The values with spin–orbit coupling rest on a further run, with no atom moved. All the others leave it out.", "The hull is built from a list of measured and predicted phases of these elements, in the same method. Most of those were relaxed by a learned potential and then loosely by DFT, which in a few left the potential's cell as it was.", "In our tests the cohesive energies of 22 transition metals missed by 0.4 eV per atom on average, and a compound carries its elements' errors in proportion.", "The states at the Fermi level are averaged over about 0.1 eV.", "A label such as Au1 counts that element's sites, in the structure's order.", "The formation energy is relative to double hcp La, fcc Au and diamond Ge.", "Our list of phases has no other structure of this formula, so none was compared."], "values": {"formation_energy_eV_per_atom": -0.458, "energy_above_hull_meV_per_atom": 96, "cohesive_energy_eV_per_atom": 4.04, "band_gap_eV": 0.0, "states_at_fermi_level_per_eV_per_atom": 0.31, "unenhanced_sommerfeld_coefficient_mJ_per_K2_per_mol_of_atoms": 0.74, "density_g_per_cm3": 13.36, "volume_Å3_per_atom": 20.71, "magnetic_order": "none", "formation_energy_with_spin_orbit_eV_per_atom": -0.463, "band_gap_with_spin_orbit_eV": 0.0, "states_at_fermi_level_with_spin_orbit_per_eV_per_atom": 0.32, "dimensions_of_bonding": 3, "is_polar": false, "nearest_neighbours_Å": {"Au–Ge": 2.57, "Au–Au": 2.74, "La–Au": 3.03}, "neighbours": {"La": "11 Au at 3.03 to 3.56 Å and 2 Ge at 3.24 Å", "Au1": "8 Au (2 at 2.84, 4 at 3.01 and 2 at 3.47 Å) and 4 La at 3.38 Å [distorted cuboctahedron]", "Au2": "1 Ge at 2.76 Å, 8 Au (4 at 3.01 and 4 at 3.09 Å) and 3 La (1 at 3.03 and 2 at 3.56 Å)", "Au3": "3 Ge (1 at 2.57 and 2 at 2.79 Å), 4 Au (1 at 2.74, 1 at 2.84 and 2 at 3.09 Å) and 2 La at 3.17 Å", "Ge": "7 Au (2 at 2.57, 1 at 2.76 and 4 at 2.79 Å) and 2 La at 3.24 Å"}, "lowest_mixture_of_other_formulas": [{"formula": "La14Au51", "space_group": "P-6", "share_of_atoms": 0.657, "formation_energy_eV_per_atom": -0.712, "structure_is_from": "the Materials Project"}, {"formula": "LaAu6", "space_group": "C2/c", "share_of_atoms": 0.177, "formation_energy_eV_per_atom": -0.484, "structure_is_by_analogy": true}, {"formula": "Ge", "share_of_atoms": 0.167}], "energy_above_that_mixture_meV_per_atom": 96}, "structure": {"cell": {"a": 4.369, "b": 16.371, "c": 6.948}, "sites": [["La", "4c", 0, 0.3835, 0.25], ["Au", "4a", 0, 0, 0], ["Au", "4c", 0, 0.5687, 0.25], ["Au", "8f", 0, 0.1721, 0.0525], ["Ge", "4c", 0, 0.7374, 0.25]], "relaxed_in": "r²SCAN", "before_relaxation": {"source": "a calculated one from the Alexandria database", "space_group": "Cmcm", "cell": {"a": 4.403, "b": 16.511, "c": 7.008}, "sites": [["La", "4c", 0, 0.3826, 0.25], ["Au", "4a", 0, 0, 0], ["Au", "4c", 0, 0.5672, 0.25], ["Au", "8f", 0, 0.1726, 0.0515], ["Ge", "4c", 0, 0.7362, 0.25]]}}, "notes_on_the_results": {"notes": ["No lower state came from starting with parallel spins."]}, "run_times": {"relaxation_and_ground_state": ["The learned potential PET-MAD, first guess at the structure, which DFT may not use (12 atoms): 10 s on 4 vCPUs (AMD EPYC).", "r²SCAN single point, 4 runs (12 atoms): from 13 s (48 k-points, spin-polarised) to 46 s (160 k-points, spin-polarised, light settings) on 4 vCPUs, summing to 98 s.", "r²SCAN single point (12 atoms, 360 k-points): 11 s on 16 vCPUs (AMD EPYC).", "r²SCAN relaxation, 2 runs (12 atoms, 5 steps): 10 s (162 k-points) and 14 s (360 k-points) on 16 vCPUs (AMD EPYC).", "r²SCAN single point with band energies (12 atoms, 200 k-points, bands at 175 k-points): 15 s on 16 vCPUs (AMD EPYC).", "r²SCAN single point with density of states (12 atoms, 135 k-points, 1,080-point k-mesh for the density of states): 11 s on 16 vCPUs (AMD EPYC).", "r²SCAN+SOC single point with density of states (12 atoms, 135 k-points, 1,080-point k-mesh for the density of states): 35 s on 16 vCPUs (AMD EPYC).", "Together these used 33 vCPU-minutes."]}}